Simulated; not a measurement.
{"series": "Co in elemental metals, on the host's site", "what_changes": "the host", "about": "These values are gathered from the members' own records, and the series may have further members that aren't given here. A pair of members is compared in the methods that have both. The methods disagree on it if two put it in opposite orders, each by more than any stated margin, and it's otherwise too close to tell if one is within that margin. Signs are counted likewise. A percentage is null where the mean size is within the margin. Agreement between methods doesn't show that they're right.", "quantities": [{"quantity": "the solution energy from the guest's element, with the replaced atom going to its own pure element, in eV", "methods_and_checks": [{"for": ["Al", "Ti", "Cu", "Zr", "Nb", "Ru", "Rh", "Ag", "Hf", "Ta", "β-Ta", "W", "β-W", "Re", "Os", "Ir", "Au"], "about": "Calculated in the DFT code at 0 K, at r²SCAN's structures, which began from a learned potential's search. The other methods are single points. These solution energies haven't been checked against measurements."}, {"for": ["V", "Ni", "Pd", "Pt"], "about": "The other methods are single points. These solution energies haven't been checked against measurements."}], "members": [{"member": "Al", "r²SCAN": -0.46, "PBEsol": -0.62, "RPBE": -0.64, "optB86b-vdW": -0.63}, {"member": "Ti", "r²SCAN": 0.35, "PBEsol": 0.26, "RPBE": 0.29, "optB86b-vdW": 0.23}, {"member": "V"}, {"member": "Ni"}, {"member": "Cu", "r²SCAN": 0.46, "PBEsol": 0.7, "RPBE": 0.66, "optB86b-vdW": 0.69}, {"member": "Zr", "r²SCAN": 0.88, "PBEsol": 0.94, "RPBE": 0.83, "optB86b-vdW": 0.87}, {"member": "Nb", "r²SCAN": 0.05, "PBEsol": -0.06, "RPBE": -0.03, "optB86b-vdW": -0.07}, {"member": "Ru", "r²SCAN": 0.59, "PBEsol": 0.38, "RPBE": 0.4, "optB86b-vdW": 0.38}, {"member": "Rh", "r²SCAN": 0.2, "PBEsol": 0.34, "RPBE": 0.24, "optB86b-vdW": 0.31}, {"member": "Pd"}, {"member": "Ag", "r²SCAN": 1.02, "PBEsol": 1.51, "RPBE": 1.34, "optB86b-vdW": 1.49}, {"member": "Hf", "r²SCAN": 0.86, "PBEsol": 0.87, "RPBE": 0.8, "optB86b-vdW": 0.81}, {"member": "Ta", "r²SCAN": 0.1, "PBEsol": 0.04, "RPBE": 0.01, "optB86b-vdW": 0.04}, {"member": "β-Ta", "r²SCAN": -0.06, "PBEsol": -0.4, "RPBE": -0.28, "optB86b-vdW": -0.38}, {"member": "W", "r²SCAN": 0.95, "PBEsol": 1.12, "RPBE": 1.0, "optB86b-vdW": 1.08}, {"member": "β-W", "r²SCAN": 0.71, "PBEsol": 0.45, "RPBE": 0.55, "optB86b-vdW": 0.49}, {"member": "Re", "r²SCAN": 0.3, "PBEsol": 0.04, "RPBE": 0.08, "optB86b-vdW": 0.07}, {"member": "Os", "r²SCAN": 0.72, "PBEsol": 0.44, "RPBE": 0.46, "optB86b-vdW": 0.44}, {"member": "Ir", "r²SCAN": 0.07, "PBEsol": 0.0, "RPBE": -0.01, "optB86b-vdW": 0.01}, {"member": "Pt"}, {"member": "Au", "r²SCAN": 0.42, "PBEsol": 0.88, "RPBE": 0.74, "optB86b-vdW": 0.89}]}, {"quantity": "the migration barrier of the guest and a vacancy as a pair, along the easiest direction, in eV", "methods_and_checks": [{"for": ["Al", "Ti", "Cu", "Zr", "Nb", "Ru", "Rh", "Ag", "Hf", "Ta", "W", "β-W", "Re", "Os", "Ir", "Au"], "about": "Calculated in the DFT code at 0 K, at r²SCAN's structures, which began from a learned potential's search. The other methods are single points. In metals, solutes' activation energies by vacancies were on average 6% off the measured ones, and their differences 74%. That misses our mark for the differences."}, {"for": ["V", "Ni", "Pd", "Pt"], "about": "The other methods are single points. In metals, solutes' activation energies by vacancies were on average 6% off the measured ones, and their differences 74%. That misses our mark for the differences."}], "members": [{"member": "Al", "r²SCAN": 1.32, "PBEsol": 1.42, "RPBE": 1.28, "optB86b-vdW": 1.33}, {"member": "Ti", "note": "Its own record lists a doubt.", "r²SCAN": 0.91, "PBEsol": 0.79, "RPBE": 0.7, "optB86b-vdW": 0.75}, {"member": "V"}, {"member": "Ni"}, {"member": "Cu", "r²SCAN": 0.83, "PBEsol": 1.05, "RPBE": 0.8, "optB86b-vdW": 0.94}, {"member": "Zr", "note": "Its own record lists a doubt.", "r²SCAN": 0.85, "PBEsol": 0.78, "RPBE": 0.69, "optB86b-vdW": 0.73}, {"member": "Nb", "r²SCAN": 1.48, "PBEsol": 1.61, "RPBE": 1.39, "optB86b-vdW": 1.54}, {"member": "Ru", "r²SCAN": 2.01, "PBEsol": 2.13, "RPBE": 1.91, "optB86b-vdW": 2.03}, {"member": "Rh", "r²SCAN": 1.6, "PBEsol": 1.78, "RPBE": 1.49, "optB86b-vdW": 1.61}, {"member": "Pd"}, {"member": "Ag", "r²SCAN": 0.67, "PBEsol": 0.87, "RPBE": 0.65, "optB86b-vdW": 0.77}, {"member": "Hf", "note": "Its own record lists a doubt.", "r²SCAN": 0.88, "PBEsol": 0.8, "RPBE": 0.75, "optB86b-vdW": 0.75}, {"member": "Ta", "r²SCAN": 1.6, "PBEsol": 1.57, "RPBE": 1.44, "optB86b-vdW": 1.51}, {"member": "W", "r²SCAN": 1.84, "PBEsol": 1.64, "RPBE": 1.59, "optB86b-vdW": 1.61}, {"member": "β-W", "r²SCAN": 3.03, "PBEsol": 2.86, "RPBE": 2.81, "optB86b-vdW": 2.77}, {"member": "Re", "r²SCAN": 1.78, "PBEsol": 2.07, "RPBE": 1.85, "optB86b-vdW": 1.96}, {"member": "Os", "r²SCAN": 2.84, "PBEsol": 2.87, "RPBE": 2.67, "optB86b-vdW": 2.72}, {"member": "Ir", "r²SCAN": 2.35, "PBEsol": 2.5, "RPBE": 2.2, "optB86b-vdW": 2.29}, {"member": "Pt"}, {"member": "Au", "r²SCAN": 0.59, "PBEsol": 0.91, "RPBE": 0.62, "optB86b-vdW": 0.79}]}, {"quantity": "the activation energy with equilibrium vacancies, in eV", "methods_and_checks": [{"for": ["Al", "Ti", "Cu", "Zr", "Nb", "Ru", "Rh", "Ag", "Hf", "Ta", "W", "β-W", "Re", "Os", "Ir", "Au"], "about": "Calculated in the DFT code at 0 K, at r²SCAN's structures, which began from a learned potential's search. The other methods are single points. In metals, solutes' activation energies by vacancies were on average 6% off the measured ones, and their differences 74%. That misses our mark for the differences."}, {"for": ["V", "Ni", "Pd", "Pt"], "about": "The other methods are single points. In metals, solutes' activation energies by vacancies were on average 6% off the measured ones, and their differences 74%. That misses our mark for the differences."}], "members": [{"member": "Al", "r²SCAN": 2.07, "PBEsol": 2.1, "RPBE": 1.84, "optB86b-vdW": 1.87}, {"member": "Ti", "note": "Its own record lists a doubt.", "r²SCAN": 2.98, "PBEsol": 2.83, "RPBE": 2.63, "optB86b-vdW": 2.76}, {"member": "V"}, {"member": "Ni"}, {"member": "Cu", "r²SCAN": 1.98, "PBEsol": 2.26, "RPBE": 1.75, "optB86b-vdW": 2.04}, {"member": "Zr", "note": "Its own record lists a doubt.", "r²SCAN": 2.97, "PBEsol": 2.76, "RPBE": 2.6, "optB86b-vdW": 2.72}, {"member": "Nb", "r²SCAN": 3.94, "PBEsol": 4.15, "RPBE": 3.71, "optB86b-vdW": 4.02}, {"member": "Ru", "r²SCAN": 4.71, "PBEsol": 5.06, "RPBE": 4.46, "optB86b-vdW": 4.86}, {"member": "Rh", "r²SCAN": 3.46, "PBEsol": 3.92, "RPBE": 3.22, "optB86b-vdW": 3.63}, {"member": "Pd"}, {"member": "Ag", "r²SCAN": 1.52, "PBEsol": 1.84, "RPBE": 1.28, "optB86b-vdW": 1.69}, {"member": "Hf", "note": "Its own record lists a doubt.", "r²SCAN": 3.26, "PBEsol": 3.04, "RPBE": 2.85, "optB86b-vdW": 2.97}, {"member": "Ta", "r²SCAN": 4.38, "PBEsol": 4.46, "RPBE": 4.02, "optB86b-vdW": 4.31}, {"member": "W", "r²SCAN": 5.3, "PBEsol": 4.85, "RPBE": 4.66, "optB86b-vdW": 4.7}, {"member": "β-W", "r²SCAN": 6.65, "PBEsol": 6.54, "RPBE": 6.17, "optB86b-vdW": 6.3}, {"member": "Re", "r²SCAN": 4.94, "PBEsol": 5.47, "RPBE": 4.9, "optB86b-vdW": 5.22}, {"member": "Os", "r²SCAN": 5.98, "PBEsol": 6.21, "RPBE": 5.61, "optB86b-vdW": 5.89}, {"member": "Ir", "r²SCAN": 4.05, "PBEsol": 4.37, "RPBE": 3.72, "optB86b-vdW": 4.08}, {"member": "Pt"}, {"member": "Au", "r²SCAN": 1.02, "PBEsol": 1.55, "RPBE": 0.92, "optB86b-vdW": 1.37}]}, {"quantity": "the binding energy of the lowest pair of the guest and a vacancy, positive where they attract, in eV", "methods_and_checks": [{"for": ["Al", "Ti", "Cu", "Zr", "Nb", "Ru", "Rh", "Ag", "Hf", "Ta", "W", "β-W", "Re", "Os", "Ir", "Au"], "about": "Calculated in the DFT code at 0 K, at r²SCAN's structures, which began from a learned potential's search. The other methods are single points. In metals, solutes' activation energies by vacancies were on average 6% off the measured ones, and their differences 74%. That misses our mark for the differences."}, {"for": ["V", "Ni", "Pd", "Pt"], "about": "The other methods are single points. In metals, solutes' activation energies by vacancies were on average 6% off the measured ones, and their differences 74%. That misses our mark for the differences."}], "members": [{"member": "Al", "r²SCAN": -0.02, "PBEsol": 0.01, "RPBE": -0.01, "optB86b-vdW": -0.01}, {"member": "Ti", "note": "Its own record lists a doubt.", "r²SCAN": 0.27, "PBEsol": 0.17, "RPBE": 0.15, "optB86b-vdW": 0.17}, {"member": "V"}, {"member": "Ni"}, {"member": "Cu", "r²SCAN": 0.01, "PBEsol": 0.04, "RPBE": 0.02, "optB86b-vdW": 0.03}, {"member": "Zr", "note": "Its own record lists a doubt.", "r²SCAN": 0.18, "PBEsol": 0.19, "RPBE": 0.15, "optB86b-vdW": 0.18}, {"member": "Nb", "r²SCAN": 0.32, "PBEsol": 0.32, "RPBE": 0.3, "optB86b-vdW": 0.32}, {"member": "Ru", "r²SCAN": 0.11, "PBEsol": 0.11, "RPBE": 0.1, "optB86b-vdW": 0.11}, {"member": "Rh", "r²SCAN": -0.01, "PBEsol": 0.03, "RPBE": 0.03, "optB86b-vdW": 0.02}, {"member": "Pd"}, {"member": "Ag", "r²SCAN": 0.0, "PBEsol": 0.02, "RPBE": 0.01, "optB86b-vdW": 0.02}, {"member": "Hf", "note": "Its own record lists a doubt.", "r²SCAN": 0.14, "PBEsol": 0.12, "RPBE": 0.14, "optB86b-vdW": 0.1}, {"member": "Ta", "r²SCAN": 0.39, "PBEsol": 0.39, "RPBE": 0.38, "optB86b-vdW": 0.39}, {"member": "W", "r²SCAN": 0.14, "PBEsol": 0.21, "RPBE": 0.18, "optB86b-vdW": 0.19}, {"member": "β-W", "r²SCAN": 0.14, "PBEsol": 0.07, "RPBE": 0.11, "optB86b-vdW": 0.08}, {"member": "Re", "r²SCAN": 0.09, "PBEsol": 0.09, "RPBE": 0.08, "optB86b-vdW": 0.08}, {"member": "Os", "r²SCAN": 0.13, "PBEsol": 0.14, "RPBE": 0.13, "optB86b-vdW": 0.14}, {"member": "Ir", "r²SCAN": -0.04, "PBEsol": -0.04, "RPBE": -0.04, "optB86b-vdW": -0.03}, {"member": "Pt"}, {"member": "Au", "r²SCAN": 0.01, "PBEsol": 0.03, "RPBE": -0.01, "optB86b-vdW": 0.04}]}]}